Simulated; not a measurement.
{"formula": "La2HfVN5", "space_group": "Cmc2_1", "property": "surface energy and band edges", "of": {"face": "(0 0 1)", "terminations": ["La, with N at 0.14 Å beneath it as cut", "N, with La at 0.44 Å beneath it as cut"]}, "method": {"name": "r²SCAN on a slab", "program": "dft"}, "notes": ["The cut breaks 24.8 La–N (2.67 to 2.97 Å) bonds per nm², for the two new faces together.", "The slab's two sides differ, so its energy and stress are their means, and any pair of numbers is in the order of the terminations.", "The slab is bare and stoichiometric. A learned potential (PET-OMat) chose its cut.", "The values leave out spin–orbit coupling.", "The remaining notes are on the crystal's structure and ground state.", "The gap in r²SCAN is typically 20 to 30% too narrow, by our tests."], "caution": "Some of these results are doubtful; see the notes after them.", "values": {"mean_surface_energy_J_per_m2": null, "ionisation_energy_eV": null, "electron_affinity_eV": null}, "structure": {"cell": {"a": 3.385, "b": 14.308, "c": 10.668}, "sites": [["La", "4a", 0, 0.1142, 0], ["La", "4a", 0, 0.136, 0.3448], ["Hf", "4a", 0, 0.2028, 0.6397], ["V", "4a", 0, 0.4494, 0.2416], ["N", "4a", 0, 0.0353, 0.6657], ["N", "4a", 0, 0.2929, 0.0132], ["N", "4a", 0, 0.3284, 0.2843], ["N", "4a", 0, 0.3432, 0.6653], ["N", "4a", 0, 0.4953, 0.8857]], "relaxed_in": "r²SCAN", "starting_structure": "a calculated one from the Alexandria database", "slab": {"atoms": 36, "thickness_A": 21.3, "surface_cell": {"a": 3.39, "b": 7.35, "gamma": 76.7}}}, "ground_state": {"method": "r²SCAN", "program": "dft", "energy_above_hull_meV_per_atom": 23, "magnetic_order": "none"}, "notes_on_the_results": {"notes": ["As cut, the slab has an electric field inside, from a polar cut or from charge that passes between its sides, and it wasn't relaxed. Another termination of this face needn't have one. Such a field tilts a slab's levels, and makes its energy depend on its thickness. So its figures are unreliable, and none is given as a value."], "on_the_method": {"known_error": "None applies, since it gives no value."}}, "run_times": {"this_property": ["The learned potential PET-OMat, first guess at the structure, which DFT may not use (18 atoms): 10 s on 4 vCPUs (AMD EPYC).", "The learned potential PET-OMat, screening and relaxations of candidate slabs, 4 runs (at most 128 atoms): from 77 s (1 face) to 6.5 min (13 faces) on 16 vCPUs (AMD EPYC), summing to 13 min.", "r²SCAN relaxation in a fixed cell, 4 runs (cell with vacuum): from 29 s (36 atoms, 10 k-points, 7 steps) to 4.2 min (162 atoms, 4 k-points, 7 steps) on 16 vCPUs (Intel Xeon), summing to 7.3 min.", "r²SCAN single point, 6 runs: from 35 s (18 atoms, 54 k-points) to 76 s (36 atoms, 12 k-points, cell with vacuum) on 4 vCPUs (Intel Xeon), summing to 5.3 min.", "r²SCAN single point, 10 runs: from 35 s (54 atoms, 12 k-points, cell with vacuum) to 5.3 min (54 atoms, 80 k-points, cell with vacuum) on 16 vCPUs (Intel Xeon), summing to 20 min.", "r²SCAN single point with band energies, 2 runs (cell with vacuum): 96 s (54 atoms, 12 k-points, bands at 23 k-points) and 12 min (162 atoms, 4 k-points, bands at 12 k-points) on 16 vCPUs (Intel Xeon).", "r²SCAN single point with band energies, 2 runs (18 atoms, bands at 1 k-point): 21 s (24 k-points) and 36 s (81 k-points) on 4 vCPUs (Intel Xeon).", "HSE06 single point with band energies (18 atoms, 81 k-points, bands at 3 k-points): 2.0 min on 16 vCPUs (Intel Xeon).", "HSE06 single point, 2 runs (cell with vacuum): 3.6 min (36 atoms, 8 k-points) and 5.9 min (108 atoms, 2 k-points) on 16 vCPUs (Intel Xeon).", "Together these used 18 vCPU-hours.", "These runs were for 4 cuts of its faces together."]}}